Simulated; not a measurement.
{"formula": "PdAu5Zn4", "space_group": "P4/mmm", "property": "optical response and colour of a metal", "method": {"name": "r²SCAN", "program": "dft", "known_error": "In our tests on 21 metals, its reflectance near 633 nm missed the measured one by 4 percentage points in the median, but by 19 to 28 in copper, TiN and AuAl₂, and in an earlier test by 38 in VN."}, "notes": ["The spectrum is that of independent particles, without local fields or spin–orbit coupling. The free electrons' damping isn't calculated, but taken as 0.1 eV. The transitions between bands are smeared by 0.1 eV, and their lifetimes, which would smooth peaks and dips, are left out.", "A reflectance is a flat surface's at normal incidence, and the colour is that of its mirror reflection in daylight. They and ε are means over polarisations. The film is free-standing and has that mean ε, and the sunlight is AM1.5G. The sphere is far smaller than the wavelength, and a value for a range is a mean over photon energy.", "r²SCAN puts the filled d bands of Au too high, so any transitions from them begin too low, in a true metal by some tenths of an eV.", "The lowest plasmon is taken as the first energy at which ε₁ rises through zero with an ε₂ under 2, or under 5 if that zero is sharp."], "values": {"unscreened_plasma_energy_of_free_electrons_eV": 8.08, "least_unscreened_plasma_energy_over_polarisations_eV": 7.57, "polarisation_of_plasmon_and_onset": "none, as they are those of the mean ε", "lowest_plasmon_eV": null, "interband_onset_eV": null, "reflectance_percent": {"450 nm": 64, "550 nm": 70, "633 nm": 77, "650 nm": 78}, "permittivity_at_633_nm": {"ε1": -16, "ε2": 11}, "interband_ε2": {"0.5 eV": 60, "0.75 eV": 43, "1 eV": 24, "1.25 eV": 18, "1.5 eV": 15, "2 eV": 10, "3 eV": 7.5, "5 eV": 4.4}, "plasmonic_quality_−ε1/ε2_at_633_nm": 1.4, "colour_CIELAB": {"L*": 88, "a*": 2, "b*": 5, "C*": 6}, "sunlight_absorbed_by_an_opaque_piece_percent": 21, "daylight_through_a_10_nm_film_percent": 31, "width_of_hyperbolic_range_eV": 0.0, "absorption_of_a_small_sphere_in_water_um2_per_um3": {"400 to 700 nm": 19, "700 to 1350 nm": 2.1}, "mean_interband_ε2_from_800_to_2500_nm": 30}, "structure": {"cell": {"a": 3.152, "c": 15.802}, "sites": [["Pd", "1a", 0, 0, 0], ["Au", "1d", 0.5, 0.5, 0.5], ["Au", "2h", 0.5, 0.5, 0.1076], ["Au", "2h", 0.5, 0.5, 0.3019], ["Zn", "2g", 0, 0, 0.1999], ["Zn", "2g", 0, 0, 0.4009]], "relaxed_in": "r²SCAN", "starting_structure": "a calculated one from the Alexandria database"}, "ground_state": {"method": "r²SCAN", "program": "dft", "energy_above_hull_meV_per_atom": 56, "magnetic_order": "none"}, "notes_on_the_results": {"notes": ["The free electrons' plasma energy is 8.08 eV (8.3 across c and 7.6 along c). The mean ε₁ first rises through zero at 6.52 eV, but with an ε₂ of 3.7 that is too damped to count as a plasmon. With such a loss a zero counts only if its width is under a fifth of its energy, and this one's width is more than that energy. The mean ε has no plasmon up to 23 eV.", "The mean ε₂ of the transitions between bands is already over 1 at 0.3 eV, the lowest energy that is looked at, so no onset is given.", "At 633 nm, depending on the polarisation, it reflects 76% across c and 80% along c, a contrast of 4 points.", "The absorption of a small sphere of it in water has no strong, clear peak between 0.5 and 5 eV, but rises to 94 μm² per μm³ by 5 eV. The sphere's plasmon needs ε₁ near −3.5 and a small ε₂.", "From 6.79 eV to 7.06 eV, ε₁ is negative for one polarisation and positive for another. But to count as hyperbolic it has to be larger in size than ε₂ in both, and no such range is 0.05 eV wide. Within that stretch it comes nearest at 6.96 eV, where ε is 0.15 + 3.6i across c and −0.08 + 3.5i along c."]}, "run_times": {"this_property": ["r²SCAN single point with independent-particle optics (10 atoms, 392 k-points, 137 bands, k·p interpolation between the k-points): 3.5 min on 4 vCPUs (Intel Xeon)."]}}